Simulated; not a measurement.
{"formula": "MgMoTeO6", "space_group": "P2_12_12", "property": "shifts of the vibrations at Γ with pressure", "method": {"name": "harmonic modes at Γ, from force constants by displacements in r²SCAN+rVV10, in cells with 2% less and more volume, with the shape and atoms relaxed", "program": "The DFT code, with our own scripts for the modes and their slopes", "known_error": "In our tests on 14 insulators without moments, half of 62 measured slopes, all under 10 cm⁻¹ per GPa, were met within 0.4, and nine in ten within 1.1."}, "notes": ["A Grüneisen parameter is −d ln ν/d ln V, and a slope is that times the frequency over the bulk modulus, both at zero pressure and 0 K.", "In our tests, two codes' Grüneisen parameters differed by up to 0.15 for lines above 170 cm⁻¹, and mostly by up to 0.4 for those from 90 to 150, and none under 90 was compared. For a line near 90 cm⁻¹ that pressure softens fast, they were −5.9 and −4.4.", "Polar modes are taken at their transverse frequencies.", "The values leave out spin–orbit coupling.", "The remaining notes are on the crystal's structure and ground state.", "In a wide-gap oxide of Ti, V, Nb, Ta, Mo or W, the gap in r²SCAN+rVV10 is typically 0 to 15% below the measured edge of absorption, by our tests."], "structure": {"cell": {"a": 5.02, "b": 5.255, "c": 8.816}, "sites": [["Mg", "2a", 0, 0, 0.0317], ["Mo", "2b", 0, 0.5, 0.6889], ["Te", "2b", 0, 0.5, 0.2465], ["O", "4c", 0.1492, 0.2831, 0.5721], ["O", "4c", 0.2233, 0.671, 0.1065], ["O", "4c", 0.2346, 0.1733, 0.2068]], "relaxed_in": "r²SCAN+rVV10", "starting_structure": "a measured one from the Crystallography Open Database"}, "values": {"highest_mode_slope_cm-1_per_GPa": -1.6, "highest_mode_gruneisen_parameter": -0.1, "least_gruneisen_parameter_of_modes_from_50_cm-1": -0.14, "modes": [{"frequency_cm-1": 60, "symmetry": "B3", "allowed_in": "Raman and infrared", "gruneisen_parameter": 0.3, "slope_cm-1_per_GPa": 0.3, "kinetic_energy_and_motion": "Mo 46%, Te 27%, O 26%"}, {"frequency_cm-1": 77, "symmetry": "B2", "allowed_in": "Raman and infrared", "gruneisen_parameter": 0.2, "slope_cm-1_per_GPa": 0.3, "kinetic_energy_and_motion": "Te 57%, O 26%, Mo 18%"}, {"frequency_cm-1": 97, "symmetry": "B2", "allowed_in": "Raman and infrared", "gruneisen_parameter": 0.1, "slope_cm-1_per_GPa": 0.2, "kinetic_energy_and_motion": "Mo 43%, O 42%"}, {"frequency_cm-1": 109, "symmetry": "B3", "allowed_in": "Raman and infrared", "gruneisen_parameter": 0.1, "slope_cm-1_per_GPa": 0.2, "kinetic_energy_and_motion": "O 44%, Te 35%, Mo 19%"}, {"frequency_cm-1": 112, "symmetry": "A", "allowed_in": "Raman", "gruneisen_parameter": 1.8, "slope_cm-1_per_GPa": 3.3, "kinetic_energy_and_motion": "Mo 71%, O 27%"}, {"frequency_cm-1": 129, "symmetry": "B3", "allowed_in": "Raman and infrared", "gruneisen_parameter": 0.9, "slope_cm-1_per_GPa": 1.8, "kinetic_energy_and_motion": "O 67%, Te 27%"}, {"frequency_cm-1": 141, "symmetry": "B2", "allowed_in": "Raman and infrared", "gruneisen_parameter": 2.0, "slope_cm-1_per_GPa": 4.7, "kinetic_energy_and_motion": "O 76%"}, {"frequency_cm-1": 143, "symmetry": "B1", "allowed_in": "Raman and infrared", "gruneisen_parameter": 1.7, "slope_cm-1_per_GPa": 4.0, "kinetic_energy_and_motion": "Mo 42%, Te 33%, O 21%"}, {"frequency_cm-1": 146, "symmetry": "A", "allowed_in": "Raman", "gruneisen_parameter": 0.0, "slope_cm-1_per_GPa": 0.1, "kinetic_energy_and_motion": "O 72%, Te 27%"}, {"frequency_cm-1": 150, "symmetry": "A", "allowed_in": "Raman", "gruneisen_parameter": 0.7, "slope_cm-1_per_GPa": 1.7, "kinetic_energy_and_motion": "Te 58%, O 40%"}, {"frequency_cm-1": 163, "symmetry": "B3", "allowed_in": "Raman and infrared", "gruneisen_parameter": 2.6, "slope_cm-1_per_GPa": 6.9, "kinetic_energy_and_motion": "O 89%"}, {"frequency_cm-1": 178, "symmetry": "B2", "allowed_in": "Raman and infrared", "gruneisen_parameter": 0.75, "slope_cm-1_per_GPa": 2.2, "kinetic_energy_and_motion": "O 46%, Te 26%, Mg 22%"}, {"frequency_cm-1": 193, "symmetry": "B2", "allowed_in": "Raman and infrared", "gruneisen_parameter": 2.65, "slope_cm-1_per_GPa": 8.3, "kinetic_energy_and_motion": "O 78%, Mo 16%"}, {"frequency_cm-1": 202, "symmetry": "B3", "allowed_in": "Raman and infrared", "gruneisen_parameter": 1.69, "slope_cm-1_per_GPa": 5.6, "kinetic_energy_and_motion": "O 55%, Te 22%, Mg 18%"}, {"frequency_cm-1": 205, "symmetry": "B1", "allowed_in": "Raman and infrared", "gruneisen_parameter": 1.19, "slope_cm-1_per_GPa": 4.0, "kinetic_energy_and_motion": "O 98%"}, {"frequency_cm-1": 222, "symmetry": "B3", "allowed_in": "Raman and infrared", "gruneisen_parameter": 0.76, "slope_cm-1_per_GPa": 2.8, "kinetic_energy_and_motion": "O 45%, Mg 32%, Te 18%"}, {"frequency_cm-1": 226, "symmetry": "B2", "allowed_in": "Raman and infrared", "gruneisen_parameter": 1.1, "slope_cm-1_per_GPa": 4.1, "kinetic_energy_and_motion": "O 39%, Te 33%, Mg 25%"}, {"frequency_cm-1": 253, "symmetry": "B3", "allowed_in": "Raman and infrared", "gruneisen_parameter": 0.48, "slope_cm-1_per_GPa": 2.0, "kinetic_energy_and_motion": "O 45%, Mg 33%"}, {"frequency_cm-1": 260, "symmetry": "A", "allowed_in": "Raman", "gruneisen_parameter": 0.17, "slope_cm-1_per_GPa": 0.7, "kinetic_energy_and_motion": "O 51%, Mg 47%"}, {"frequency_cm-1": 279, "symmetry": "B2", "allowed_in": "Raman and infrared", "gruneisen_parameter": 1.12, "slope_cm-1_per_GPa": 5.1, "kinetic_energy_and_motion": "Mg 46%, O 42%"}, {"frequency_cm-1": 301, "symmetry": "B1", "allowed_in": "Raman and infrared", "gruneisen_parameter": 0.07, "slope_cm-1_per_GPa": 0.3, "kinetic_energy_and_motion": "O 92%"}, {"frequency_cm-1": 309, "symmetry": "B3", "allowed_in": "Raman and infrared", "gruneisen_parameter": 0.62, "slope_cm-1_per_GPa": 3.1, "kinetic_energy_and_motion": "O 71%, Mg 20%"}, {"frequency_cm-1": 309, "symmetry": "A", "allowed_in": "Raman", "gruneisen_parameter": 0.1, "slope_cm-1_per_GPa": 0.5, "kinetic_energy_and_motion": "O 83%"}, {"frequency_cm-1": 310, "symmetry": "B1", "allowed_in": "Raman and infrared", "gruneisen_parameter": 0.42, "slope_cm-1_per_GPa": 2.1, "kinetic_energy_and_motion": "O 59%, Mg 26%"}, {"frequency_cm-1": 314, "symmetry": "B2", "allowed_in": "Raman and infrared", "gruneisen_parameter": 1.0, "slope_cm-1_per_GPa": 5.1, "kinetic_energy_and_motion": "O 62%, Mg 30%"}, {"frequency_cm-1": 318, "symmetry": "A", "allowed_in": "Raman", "gruneisen_parameter": 0.42, "slope_cm-1_per_GPa": 2.2, "kinetic_energy_and_motion": "O 65%, Mg 32%"}, {"frequency_cm-1": 325, "symmetry": "B3", "allowed_in": "Raman and infrared", "gruneisen_parameter": 0.97, "slope_cm-1_per_GPa": 5.2, "kinetic_energy_and_motion": "Mg 65%, O 23%"}, {"frequency_cm-1": 338, "symmetry": "B2", "allowed_in": "Raman and infrared", "gruneisen_parameter": 0.62, "slope_cm-1_per_GPa": 3.4, "kinetic_energy_and_motion": "O 64%, Mg 31%"}, {"frequency_cm-1": 355, "symmetry": "B1", "allowed_in": "Raman and infrared", "gruneisen_parameter": 0.54, "slope_cm-1_per_GPa": 3.1, "kinetic_energy_and_motion": "O 65%, Mg 30%"}, {"frequency_cm-1": 362, "symmetry": "B3", "allowed_in": "Raman and infrared", "gruneisen_parameter": 0.45, "slope_cm-1_per_GPa": 2.6, "kinetic_energy_and_motion": "O 79%, Mo 20%"}, {"frequency_cm-1": 370, "symmetry": "B2", "allowed_in": "Raman and infrared", "gruneisen_parameter": 0.77, "slope_cm-1_per_GPa": 4.6, "kinetic_energy_and_motion": "O 80%"}, {"frequency_cm-1": 374, "symmetry": "A", "allowed_in": "Raman", "gruneisen_parameter": 0.18, "slope_cm-1_per_GPa": 1.1, "kinetic_energy_and_motion": "O 92%"}, {"frequency_cm-1": 387, "symmetry": "A", "allowed_in": "Raman", "gruneisen_parameter": 0.61, "slope_cm-1_per_GPa": 3.9, "kinetic_energy_and_motion": "O 98%"}, {"frequency_cm-1": 405, "symmetry": "B1", "allowed_in": "Raman and infrared", "gruneisen_parameter": 0.8, "slope_cm-1_per_GPa": 5.3, "kinetic_energy_and_motion": "O 96%"}, {"frequency_cm-1": 415, "symmetry": "B1", "allowed_in": "Raman and infrared", "gruneisen_parameter": 0.48, "slope_cm-1_per_GPa": 3.2, "kinetic_energy_and_motion": "O 68%, Mg 28%"}, {"frequency_cm-1": 434, "symmetry": "B2", "allowed_in": "Raman and infrared", "gruneisen_parameter": 1.08, "slope_cm-1_per_GPa": 7.6, "kinetic_energy_and_motion": "O 66%, Mg 22%"}, {"frequency_cm-1": 450, "symmetry": "B3", "allowed_in": "Raman and infrared", "gruneisen_parameter": 1.1, "slope_cm-1_per_GPa": 8.1, "kinetic_energy_and_motion": "O 77%, Mg 16%"}, {"frequency_cm-1": 487, "symmetry": "A", "allowed_in": "Raman", "gruneisen_parameter": 0.95, "slope_cm-1_per_GPa": 7.5, "kinetic_energy_and_motion": "O 97%"}, {"frequency_cm-1": 507, "symmetry": "B1", "allowed_in": "Raman and infrared", "gruneisen_parameter": 0.81, "slope_cm-1_per_GPa": 6.7, "kinetic_energy_and_motion": "O 99%"}, {"frequency_cm-1": 637, "symmetry": "B2", "allowed_in": "Raman and infrared", "gruneisen_parameter": 0.46, "slope_cm-1_per_GPa": 4.8, "kinetic_energy_and_motion": "O 82%; stretches Mo–O"}, {"frequency_cm-1": 663, "symmetry": "B3", "allowed_in": "Raman and infrared", "gruneisen_parameter": 0.56, "slope_cm-1_per_GPa": 6.1, "kinetic_energy_and_motion": "O 85%; stretches Mo–O"}, {"frequency_cm-1": 677, "symmetry": "B1", "allowed_in": "Raman and infrared", "gruneisen_parameter": 0.1, "slope_cm-1_per_GPa": 1.1, "kinetic_energy_and_motion": "O 90%"}, {"frequency_cm-1": 682, "symmetry": "B3", "allowed_in": "Raman and infrared", "gruneisen_parameter": 0.32, "slope_cm-1_per_GPa": 3.6, "kinetic_energy_and_motion": "O 86%"}, {"frequency_cm-1": 701, "symmetry": "B2", "allowed_in": "Raman and infrared", "gruneisen_parameter": 0.43, "slope_cm-1_per_GPa": 5.0, "kinetic_energy_and_motion": "O 89%"}, {"frequency_cm-1": 730, "symmetry": "A", "allowed_in": "Raman", "gruneisen_parameter": 0.1, "slope_cm-1_per_GPa": 1.1, "kinetic_energy_and_motion": "O 92%"}, {"frequency_cm-1": 791, "symmetry": "A", "allowed_in": "Raman", "gruneisen_parameter": 0.49, "slope_cm-1_per_GPa": 6.3, "kinetic_energy_and_motion": "O 91%; stretches Mo–O"}, {"frequency_cm-1": 792, "symmetry": "B1", "allowed_in": "Raman and infrared", "gruneisen_parameter": 0.44, "slope_cm-1_per_GPa": 5.6, "kinetic_energy_and_motion": "O 92%; stretches Mo–O"}, {"frequency_cm-1": 908, "symmetry": "B2", "allowed_in": "Raman and infrared", "gruneisen_parameter": -0.14, "slope_cm-1_per_GPa": -2.0, "kinetic_energy_and_motion": "O 81%, Mo 19%; stretches Mo–O"}, {"frequency_cm-1": 920, "symmetry": "B3", "allowed_in": "Raman and infrared", "gruneisen_parameter": -0.13, "slope_cm-1_per_GPa": -2.0, "kinetic_energy_and_motion": "O 81%, Mo 19%; stretches Mo–O"}, {"frequency_cm-1": 973, "symmetry": "B1", "allowed_in": "Raman and infrared", "gruneisen_parameter": -0.03, "slope_cm-1_per_GPa": -0.5, "kinetic_energy_and_motion": "O 92%; stretches Mo–O"}, {"frequency_cm-1": 979, "symmetry": "A", "allowed_in": "Raman", "gruneisen_parameter": -0.1, "slope_cm-1_per_GPa": -1.6, "kinetic_energy_and_motion": "O 90%; stretches Mo–O"}], "bulk_modulus_GPa": 61, "percent_change_of_axes_for_1_percent_of_volume": {"a": 0.12, "b": 0.26, "c": 0.62}}, "ground_state": {"method": "r²SCAN+rVV10", "program": "dft", "energy_above_hull_meV_per_atom": 11, "magnetic_order": "none"}, "notes_on_the_results": {"notes": ["A separate calculation of its harmonic spectrum, by frozen waves, found no imaginary mode at its own wavevectors."]}, "run_times": {"this_property": ["r²SCAN+rVV10 relaxation in a fixed cell, 8 runs (18 atoms, 150 k-points): from 16 s (2 steps) to 33 s (6 steps) on 16 vCPUs (AMD EPYC), summing to 3.3 min.", "r²SCAN+rVV10 finite-difference Γ-point phonons with their ground state, 3 runs (18 atoms, 48 k-points): 98 s to 1.7 min each on 16 vCPUs (AMD EPYC), summing to 5.0 min.", "Together these used 2.2 vCPU-hours."]}}